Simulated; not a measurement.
{"material": "amorphous Ti₁O₁.₄₅N₀.₃₆ on monolayer MoSe₂", "family": "amorphous insulators on monolayer channels", "design": {"channel": "MoSe2", "host": "Ti", "guest": null, "share": 0.3, "nitrogen": 0.2}, "what": "one periodic stack of amorphous Ti₁O₁.₄₅N₀.₃₆ and monolayer MoSe₂, with two interfaces", "formula": "Mo12Ti45H8N18O67Se24", "method": "A stack is periodic, with one perfect trigonal prismatic sheet of 12 formula units between the two faces of a film of the insulator. The film was melted and quenched alone by the learned potential PET-MAD, with every mass set to 25 u, and four hydrogens on each face, which extra anions balance (two H₂O in an oxide). Restraints kept it within 21 Å, the anions apart, and each hydrogen on an anion near its face. That potential, with D3's dispersion, laid the sheet on the film and set the stack's height. Then r²SCAN+rVV10 relaxed its atoms for up to about eight steps at Γ, and r²SCAN at one other k-point lined up the sheet and the film's middle by the potentials at their atoms. The insulator's edges are medians over 6 cells of the glass alone, which PET-MAD quenched and r²SCAN relaxed. They are from PBE0 with 1/ε∞ of exact exchange, in one snapshot of PET-MAD's zero-point and 300 K vibrations. The sheet is cut from the 2H crystal, as r²SCAN+rVV10 relaxes that. Its edges are the free sheet's in HSE06, each moved as spin–orbit coupling moves r²SCAN's. The code is our DFT code, but for the crystal, the spin–orbit shifts and the glass's ε∞, which are VASP's.", "check_against_measurements": {"summary": "This method failed its check, against 20 barriers for holes by photoemission on MoS₂ and WS₂ of one or more layers. A change of insulator was 1.31 eV off (root mean square), where 0.5 was allowed and predicting no change gives 1.28. The values were 1.0 eV off, and the worst, one each of TiO₂ and ZnO, 2.5 eV. Three changes of channel on silica were 0.95 eV off, against 0.57. Six conduction edges by internal photoemission were from 0.4 eV too low to 1.4 eV too high. These figures are from before hydrogen was tethered to the anions in the melt. The channel's gap, which the barrier for electrons subtracts, is unchecked, as are the density, the permittivity and the bonds.", "properties": {}}, "caveats": ["The barriers rest on the dipoles of the film's faces, which the potential and the assumed amount of hydrogen set, and the standard errors leave that out. The potential feels no long-range field, and nothing keeps a film unpolarised. So a stack's barriers are for the film's middle, between faces whose own can differ by 2 eV. An insulator that is grown on a sheet may meet it quite differently, and its screening of the sheet's gap isn't included.", "A stack has a gap if r²SCAN gives it over 0.3 eV at its one k-point. The others are averaged in, and the mean is unsound if they are the majority.", "By our own rule, a cell is partly crystallised if its cations' strongest Bragg peak is over half a perfect crystal's. Glassy ones have 0.15 to 0.4 of it, and some lie between.", "The hybrid's gaps of these glasses can miss those of real films by about 2 eV either way. Silica's is 9.9 eV against a measured 8.9 (Afanas'ev and Stesmans, 2000).", "The quick quench leaves defects in some films, such as molecules of water, or silicon with under four anions."], "this_stack": {"electron_barrier_ev": -0.151, "hole_barrier_ev": 1.788, "r2scan_gap_at_one_k_point_ev": 1.295}, "mean_of_all_stacks": {"electron_barrier_ev": -0.059, "hole_barrier_ev": 1.697, "percent_with_a_gap": 100.0}, "partly_crystallised": false, "strongest_bragg_peak_of_the_cations": 0.258, "closest_pair_across_without_hydrogen": {"atoms": "Se–O", "angstrom": 3.08}, "hydrogens_on_no_anion": 0, "oxygens_with_two_or_more_hydrogens": 0, "quench_ps": 14.7, "structure_from_learned_potential": {"lattice_angstrom": [[11.46, 0.0, 0.0], [-5.73, 9.924, 0.0], [0.0, 0.0, 24.644]], "sites_fractional": [["Mo", 0.1749, 0.6691, 0.0678], ["Se", 0.8403, 0.3349, 0.0003], ["Se", 0.8401, 0.3353, 0.1349], ["Mo", 0.3399, 0.0017, 0.0676], ["Se", 0.008, 0.6686, 0.0012], ["Se", 0.0064, 0.6687, 0.1342], ["Mo", 0.1736, 0.1685, 0.0679], ["Se", 0.8393, 0.8371, 0.0019], ["Se", 0.8401, 0.8345, 0.1357], ["Mo", 0.3416, 0.5021, 0.0672], ["Se", 0.0052, 0.1661, 0.0018], ["Se", 0.0077, 0.1695, 0.1354], ["Mo", 0.5067, 0.8351, 0.068], ["Se", 0.1743, 0.5029, 0.0007], ["Se", 0.1755, 0.5009, 0.1336], ["Mo", 0.5067, 0.3351, 0.0673], ["Se", 0.173, 0.0017, 0.0005], ["Se", 0.1737, 0.0022, 0.135], ["Mo", 0.6733, 0.6685, 0.068], ["Se", 0.3395, 0.3344, 0.0004], ["Se", 0.341, 0.3356, 0.1347], ["Mo", 0.8392, 0.0019, 0.0692], ["Se", 0.5079, 0.6693, 0.0004], ["Se", 0.5067, 0.6682, 0.135], ["Mo", 0.6734, 0.1684, 0.0677], ["Se", 0.3408, 0.8352, 0.0004], ["Se", 0.3403, 0.8358, 0.1351], ["Mo", 0.8398, 0.5011, 0.0676], ["Se", 0.5069, 0.1681, 0.0004], ["Se", 0.5064, 0.169, 0.1344], ["Mo", 0.007, 0.8361, 0.0678], ["Se", 0.6741, 0.5026, 0.0003], ["Se", 0.6731, 0.5009, 0.1346], ["Mo", 0.0067, 0.3347, 0.0676], ["Se", 0.6738, 0.0016, 0.0011], ["Se", 0.6719, 0.0022, 0.1355], ["O", 0.6794, 0.2113, 0.3794], ["O", 0.4951, 0.8354, 0.3283], ["N", 0.8762, 0.2171, 0.5465], ["Ti", 0.4571, 0.5637, 0.8344], ["O", 0.1339, 0.1497, 0.8073], ["Ti", 0.9682, 0.678, 0.4454], ["Ti", 0.534, 0.2531, 0.3534], ["O", 0.7006, 0.1898, 0.7336], ["Ti", 0.9637, 0.3692, 0.496], ["Ti", 0.9712, 0.5982, 0.5767], ["Ti", 0.1584, 0.7442, 0.3645], ["O", 0.295, 0.3627, 0.3961], ["N", 0.4665, 0.4979, 0.6619], ["O", 0.438, 0.6502, 0.7746], ["N", 0.6247, 0.9165, 0.5468], ["O", 0.9581, 0.838, 0.7052], ["O", 0.9221, 0.1942, 0.811], ["O", 0.8857, 0.2585, 0.4314], ["Ti", 0.5442, 0.4391, 0.7156], ["Ti", 0.5244, 0.9292, 0.6033], ["N", 0.8635, 0.631, 0.6194], ["Ti", 0.5603, 0.8495, 0.4736], ["O", 0.3313, 0.2674, 0.6217], ["O", 0.6478, 0.6546, 0.7231], ["Ti", 0.8057, 0.685, 0.6851], ["O", 0.4889, 0.6018, 0.3324], ["Ti", 0.9546, 0.5474, 0.8061], ["O", 0.8408, 0.3218, 0.6381], ["O", 0.8506, 0.6006, 0.2548], ["O", 0.0999, 0.9934, 0.6059], ["N", 0.1296, 0.3664, 0.4787], ["O", 0.6113, 0.588, 0.5542], ["O", 0.2242, 0.4081, 0.2884], ["O", 0.3582, 0.6203, 0.8744], ["O", 0.8705, 0.8788, 0.5339], ["N", 0.2066, 0.0832, 0.4816], ["O", 0.8583, 0.6334, 0.7964], ["O", 0.1542, 0.4531, 0.7931], ["O", 0.584, 0.3436, 0.5991], ["O", 0.2231, 0.6336, 0.3403], ["O", 0.0156, 0.0745, 0.7065], ["Ti", 0.8403, 0.3785, 0.3841], ["Ti", 0.0267, 0.9866, 0.7681], ["O", 0.144, 0.9246, 0.7804], ["O", 0.8746, 0.8924, 0.8071], ["Ti", 0.627, 0.7739, 0.3545], ["O", 0.066, 0.5413, 0.2419], ["Ti", 0.6851, 0.2725, 0.5664], ["O", 0.7846, 0.7964, 0.634], ["O", 0.9078, 0.7478, 0.8986], ["N", 0.332, 0.5208, 0.5828], ["O", 0.5818, 0.2198, 0.5079], ["Ti", 0.252, 0.8563, 0.7686], ["O", 0.4531, 0.3309, 0.3129], ["N", 0.9121, 0.4258, 0.7445], ["Ti", 0.4562, 0.1762, 0.637], ["Ti", 0.7664, 0.3504, 0.6965], ["N", 0.7327, 0.9936, 0.3562], ["Ti", 0.4827, 0.6559, 0.7013], ["Ti", 0.2386, 0.9315, 0.5981], ["O", 0.2972, 0.3014, 0.7259], ["O", 0.6297, 0.6523, 0.8602], ["O", 0.103, 0.5954, 0.6406], ["O", 0.065, 0.34, 0.6843], ["Ti", 0.2902, 0.6454, 0.6186], ["O", 0.9104, 0.4779, 0.4468], ["N", 0.1579, 0.7582, 0.4425], ["Ti", 0.2679, 0.52, 0.512], ["Ti", 0.1031, 0.5139, 0.7085], ["O", 0.5029, 0.4382, 0.7868], ["O", 0.4009, 0.156, 0.8047], ["Ti", 0.3295, 0.2631, 0.7963], ["Ti", 0.12, 0.4828, 0.3012], ["O", 0.4468, 0.2263, 0.4171], ["O", 0.7845, 0.9938, 0.4649], ["Ti", 0.2324, 0.6272, 0.8301], ["O", 0.23, 0.8948, 0.3264], ["O", 0.3179, 0.831, 0.8373], ["O", 0.6035, 0.7526, 0.4269], ["O", 0.8611, 0.4269, 0.5469], ["Ti", 0.7917, 0.7033, 0.5633], ["O", 0.4792, 0.086, 0.324], ["Ti", 0.0174, 0.9819, 0.4728], ["Ti", 0.1985, 0.2596, 0.4523], ["O", 0.0337, 0.1089, 0.416], ["Ti", 0.405, 0.1955, 0.4892], ["Ti", 0.5809, 0.0177, 0.3629], ["O", 0.8786, 0.6452, 0.5155], ["N", 0.9664, 0.647, 0.3649], ["N", 0.1518, 0.6699, 0.7605], ["O", 0.0853, 0.6036, 0.8635], ["O", 0.1107, 0.7824, 0.5555], ["O", 0.0715, 0.3316, 0.8995], ["O", 0.1221, 0.2617, 0.6045], ["O", 0.3431, 0.0938, 0.564], ["Ti", 0.1958, 0.1638, 0.5625], ["O", 0.5214, 0.956, 0.433], ["Ti", 0.2509, 0.3672, 0.665], ["N", 0.2856, 0.5572, 0.6864], ["Ti", 0.2316, 0.7452, 0.5102], ["O", 0.9589, 0.3792, 0.3346], ["N", 0.351, 0.3243, 0.5151], ["Ti", 0.5255, 0.1242, 0.7692], ["Ti", 0.8042, 0.2501, 0.8013], ["Ti", 0.8639, 0.0972, 0.4065], ["O", 0.429, 0.9548, 0.7458], ["O", 0.4827, 0.7807, 0.6517], ["O", 0.6286, 0.1348, 0.8269], ["O", 0.0324, 0.1165, 0.5246], ["Ti", 0.3693, 0.4262, 0.3296], ["O", 0.5278, 0.2572, 0.7072], ["O", 0.7125, 0.4317, 0.3528], ["Ti", 0.8134, 0.6108, 0.325], ["N", 0.5733, 0.1143, 0.6149], ["O", 0.7567, 0.7339, 0.334], ["O", 0.9474, 0.8242, 0.4356], ["O", 0.3761, 0.7046, 0.4861], ["O", 0.861, 0.0517, 0.622], ["Ti", 0.8058, 0.7278, 0.8395], ["Ti", 0.9556, 0.9603, 0.6501], ["N", 0.3112, 0.3691, 0.8536], ["N", 0.1362, 0.5665, 0.5329], ["N", 0.3441, 0.8351, 0.5796], ["Ti", 0.9485, 0.2373, 0.6204], ["Ti", 0.4586, 0.4455, 0.582], ["O", 0.7262, 0.4924, 0.7019], ["Ti", 0.8192, 0.0233, 0.5413], ["Ti", 0.1027, 0.2978, 0.8309], ["O", 0.8472, 0.3937, 0.8456], ["O", 0.3081, 0.0006, 0.6628], ["H", 0.9174, 0.5748, 0.2455], ["H", 0.401, 0.764, 0.3266], ["H", 0.3216, 0.9739, 0.3214], ["H", 0.1304, 0.6029, 0.216], ["H", 0.3089, 0.3469, 0.894], ["H", 0.4126, 0.8874, 0.8451], ["H", 0.9934, 0.7508, 0.8973], ["H", 0.9959, 0.3457, 0.905]]}, "structure_after_r2scan": {"lattice_angstrom": [[11.46, 0.0, 0.0], [-5.73, 9.924, 0.0], [0.0, 0.0, 24.644]], "sites_fractional": [["Mo", 0.221, 0.6951, 0.0637], ["Se", 0.8867, 0.3606, 0.9967], ["Se", 0.886, 0.3607, 0.1311], ["Mo", 0.3872, 0.0275, 0.0638], ["Se", 0.0541, 0.6952, 0.9965], ["Se", 0.0534, 0.6947, 0.1308], ["Mo", 0.2205, 0.1941, 0.0645], ["Se", 0.8869, 0.8625, 0.9968], ["Se", 0.8867, 0.8603, 0.1316], ["Mo", 0.3881, 0.5283, 0.0639], ["Se", 0.0539, 0.1934, 0.9973], ["Se", 0.054, 0.1946, 0.132], ["Mo", 0.5536, 0.8608, 0.0638], ["Se", 0.2208, 0.5278, 0.9968], ["Se", 0.2216, 0.5283, 0.1309], ["Mo", 0.5543, 0.3609, 0.0636], ["Se", 0.2206, 0.0283, 0.9965], ["Se", 0.2208, 0.0275, 0.1316], ["Mo", 0.7204, 0.6941, 0.0636], ["Se", 0.3871, 0.3608, 0.9968], ["Se", 0.3883, 0.3615, 0.1314], ["Mo", 0.887, 0.0278, 0.0646], ["Se", 0.5537, 0.6943, 0.9962], ["Se", 0.5545, 0.6946, 0.1313], ["Mo", 0.7197, 0.1937, 0.0637], ["Se", 0.3873, 0.8611, 0.996], ["Se", 0.3872, 0.861, 0.1313], ["Mo", 0.8864, 0.5278, 0.0635], ["Se", 0.5536, 0.1938, 0.996], ["Se", 0.5537, 0.1943, 0.1313], ["Mo", 0.0538, 0.8618, 0.064], ["Se", 0.7202, 0.5276, 0.9958], ["Se", 0.72, 0.5273, 0.131], ["Mo", 0.0537, 0.3607, 0.0641], ["Se", 0.721, 0.0274, 0.9965], ["Se", 0.7195, 0.0275, 0.1315], ["O", 0.665, 0.1953, 0.378], ["O", 0.4834, 0.8202, 0.3288], ["N", 0.8537, 0.1959, 0.5491], ["Ti", 0.4461, 0.5738, 0.8334], ["O", 0.1225, 0.1602, 0.8104], ["Ti", 0.9432, 0.6584, 0.4481], ["Ti", 0.5183, 0.2358, 0.3553], ["O", 0.6889, 0.2333, 0.7378], ["Ti", 0.9412, 0.3467, 0.4967], ["Ti", 0.9604, 0.5828, 0.5813], ["Ti", 0.1382, 0.7252, 0.3668], ["O", 0.2841, 0.3484, 0.403], ["N", 0.4501, 0.4872, 0.6607], ["O", 0.4261, 0.658, 0.7719], ["N", 0.61, 0.8995, 0.5463], ["O", 0.9472, 0.8387, 0.7095], ["O", 0.9152, 0.2162, 0.8036], ["O", 0.8611, 0.2372, 0.4342], ["Ti", 0.5037, 0.4117, 0.7157], ["Ti", 0.5117, 0.9156, 0.6034], ["N", 0.8546, 0.6069, 0.6297], ["Ti", 0.5513, 0.8423, 0.4718], ["O", 0.3189, 0.2574, 0.6239], ["O", 0.6362, 0.661, 0.7216], ["Ti", 0.7922, 0.671, 0.6952], ["O", 0.4711, 0.5846, 0.3364], ["Ti", 0.9397, 0.5692, 0.8082], ["O", 0.8234, 0.3, 0.6405], ["O", 0.8479, 0.59, 0.2559], ["O", 0.089, 0.9802, 0.6096], ["N", 0.1112, 0.3534, 0.4797], ["O", 0.6028, 0.5694, 0.5583], ["O", 0.2068, 0.3884, 0.2945], ["O", 0.3501, 0.6367, 0.8699], ["O", 0.8582, 0.8628, 0.5382], ["N", 0.1941, 0.0513, 0.4856], ["O", 0.8395, 0.649, 0.7788], ["O", 0.1545, 0.4661, 0.787], ["O", 0.5786, 0.3241, 0.6057], ["O", 0.2031, 0.612, 0.3475], ["O", 0.0136, 0.0776, 0.7062], ["Ti", 0.8243, 0.364, 0.3848], ["Ti", 0.0266, 0.997, 0.7689], ["O", 0.1511, 0.9444, 0.7765], ["O", 0.8761, 0.903, 0.8113], ["Ti", 0.613, 0.7574, 0.3559], ["O", 0.0634, 0.5311, 0.2443], ["Ti", 0.6773, 0.2515, 0.5711], ["O", 0.7796, 0.7797, 0.6366], ["O", 0.8967, 0.7059, 0.8828], ["N", 0.326, 0.5201, 0.5762], ["O", 0.5654, 0.1984, 0.5137], ["Ti", 0.254, 0.8781, 0.7495], ["O", 0.4349, 0.3136, 0.3173], ["N", 0.9209, 0.456, 0.7457], ["Ti", 0.4486, 0.1684, 0.6382], ["Ti", 0.786, 0.3833, 0.6949], ["N", 0.7203, 0.9768, 0.3582], ["Ti", 0.4702, 0.651, 0.7009], ["Ti", 0.2221, 0.9104, 0.603], ["O", 0.2824, 0.298, 0.7298], ["O", 0.6211, 0.6644, 0.8567], ["O", 0.0932, 0.5836, 0.6396], ["O", 0.0498, 0.3331, 0.6848], ["Ti", 0.2745, 0.633, 0.6156], ["O", 0.8914, 0.4593, 0.4489], ["N", 0.1315, 0.7423, 0.4443], ["Ti", 0.2528, 0.5174, 0.5075], ["Ti", 0.1061, 0.5171, 0.7124], ["O", 0.4832, 0.4443, 0.7863], ["O", 0.3969, 0.1711, 0.8167], ["Ti", 0.3178, 0.2687, 0.8045], ["Ti", 0.1055, 0.4656, 0.3046], ["O", 0.4374, 0.2099, 0.421], ["O", 0.7702, 0.9771, 0.4668], ["Ti", 0.2358, 0.6544, 0.822], ["O", 0.2108, 0.875, 0.3281], ["O", 0.3091, 0.8473, 0.8282], ["O", 0.589, 0.7363, 0.4284], ["O", 0.8529, 0.4111, 0.5503], ["Ti", 0.7805, 0.688, 0.5698], ["O", 0.46, 0.0678, 0.3263], ["Ti", 0.0078, 0.963, 0.4763], ["Ti", 0.1785, 0.2426, 0.4568], ["O", 0.0217, 0.0907, 0.4193], ["Ti", 0.3912, 0.1737, 0.4922], ["Ti", 0.5652, 0.0024, 0.3629], ["O", 0.8694, 0.6309, 0.5222], ["N", 0.9464, 0.6276, 0.3672], ["N", 0.1672, 0.691, 0.7496], ["O", 0.0816, 0.6125, 0.8554], ["O", 0.0974, 0.7714, 0.5593], ["O", 0.0571, 0.3491, 0.895], ["O", 0.1086, 0.2482, 0.6061], ["O", 0.3292, 0.0773, 0.5718], ["Ti", 0.1846, 0.1491, 0.5663], ["O", 0.5067, 0.9488, 0.4329], ["Ti", 0.2286, 0.3492, 0.6686], ["N", 0.2757, 0.5427, 0.6818], ["Ti", 0.2194, 0.7412, 0.5101], ["O", 0.9429, 0.3596, 0.337], ["N", 0.3326, 0.2988, 0.5179], ["Ti", 0.5175, 0.1413, 0.7761], ["Ti", 0.7948, 0.2726, 0.8026], ["Ti", 0.8512, 0.0806, 0.4081], ["O", 0.4439, 0.9799, 0.7479], ["O", 0.4692, 0.7738, 0.6522], ["O", 0.6311, 0.1492, 0.8305], ["O", 0.0249, 0.104, 0.525], ["Ti", 0.3532, 0.4093, 0.335], ["O", 0.4693, 0.2283, 0.7099], ["O", 0.6974, 0.4147, 0.3526], ["Ti", 0.7983, 0.5939, 0.3244], ["N", 0.5592, 0.0961, 0.6203], ["O", 0.741, 0.7156, 0.335], ["O", 0.9202, 0.8024, 0.4395], ["O", 0.3603, 0.7025, 0.4829], ["O", 0.8477, 0.0354, 0.6232], ["Ti", 0.7938, 0.7317, 0.8335], ["Ti", 0.9455, 0.9483, 0.6531], ["N", 0.3028, 0.3832, 0.8567], ["N", 0.1303, 0.5643, 0.5344], ["N", 0.333, 0.8258, 0.5787], ["Ti", 0.935, 0.2225, 0.623], ["Ti", 0.4392, 0.4381, 0.5832], ["O", 0.687, 0.4707, 0.7059], ["Ti", 0.8041, 0.0046, 0.5432], ["Ti", 0.0903, 0.3117, 0.8278], ["O", 0.8289, 0.42, 0.8446], ["O", 0.2729, 0.9486, 0.6728], ["H", 0.9194, 0.5714, 0.2455], ["H", 0.39, 0.7486, 0.3258], ["H", 0.3012, 0.956, 0.323], ["H", 0.1218, 0.5677, 0.2129], ["H", 0.2842, 0.3728, 0.8973], ["H", 0.4015, 0.8975, 0.8398], ["H", 0.9835, 0.7598, 0.8998], ["H", 0.0136, 0.4018, 0.9015]]}, "definitions": "The barrier for holes is the channel's valence edge less the insulator's, and that for electrons is the insulator's conduction edge less the channel's. By our own rule, the glass's valence edge passes over one filled level for every 20 anions, which in oxides usually puts it 0.2 to 0.7 eV under the highest, and with nitrogen can put it further. Its conduction edge passes over up to as many empty levels that are spread over fewer than ten atoms.", "run_times": ["r²SCAN and HSE06 on the channel in our DFT code, 2 runs (3 to 12 atoms): 10 to 58 s each on 16 vCPUs (AMD EPYC).", "melt, quench and vibrations of the glass with PET-MAD, 6 runs (107 atoms): 2,569 to 3,257 s each on 4 vCPUs (AMD EPYC).", "r²SCAN relaxation of the glass in our DFT code, 6 runs (107 atoms): 249 to 757 s each on 16 vCPUs (AMD EPYC).", "levels of the glass in our DFT code, once with HSE06 and twice with dielectric-dependent PBE0, 6 runs (107 atoms): 299 to 1,063 s each on 16 vCPUs (AMD EPYC, Intel Xeon).", "melt and quench of the film with PET-MAD, 16 runs (138 atoms): 1,024 to 2,272 s each on 4 vCPUs (AMD EPYC, Intel Xeon).", "relaxation of the sheet on the film with PET-MAD and D3, 16 runs (174 atoms): 271 to 830 s each on 4 vCPUs (AMD EPYC, Intel Xeon).", "r²SCAN+rVV10 relaxation of the stack in our DFT code, 16 runs (174 atoms): 95 to 164 s each on 16 vCPUs (AMD EPYC, Intel Xeon)."]}